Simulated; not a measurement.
{"formula": "CuCoCrO4", "space_group": "P4_122", "property": "orbital make-up of the electronic states", "method": {"name": "r²SCAN+U (U = 3 eV on Cu, 2.3 eV on Co and 1 eV on Cr), with Löwdin's projections of the states", "program": "our DFT code", "known_error": "In our tests on eleven compounds of Cr to Ni, VASP's U, which acts on other orbitals than our DFT code's, gave the d states 1 to 9 points more of the valence edge, in one made the lowest empty state another band's, and moved the d states' centre up by up to 0.4 eV and the anion's p down by up to 0.6 in the five where those were compared, while another choice of orbitals often changes a share by 10 to 60% of itself."}, "notes": ["Our DFT code projects the states on free atoms' orbitals, made orthogonal by Löwdin's method, and our own script averages over energy, so counts and shares are approximate.", "A shell's centre is the mean energy of the middle 80% of its filled states, over all its element's atoms, and its marks are the means around their 10% and 90% points. Its count includes its share of the bonds, so a formally empty shell has one too.", "What a shell has below the lowest energy that is counted, as in the 2s bands of N, O and F, is left out, so its count can be short.", "Energies are from the valence-band top, and states are counted down to −12 eV. A shell may have gaps between its marks, so its centre is a mean and needn't be a level. Weight in a distant band can pull a mark far out, and the centre too.", "The U lowers the filled states of the shell that it acts on and raises the empty ones, so these figures depend on its size.", "The shares of the highest filled and the lowest empty state are means over any states that are degenerate with them. Those within 0.3 eV can differ, since a flatter band nearby can outweigh that state.", "The rest of the states lies in shells that aren't named, such as most elements' outer s, or in no orbital, as between the atoms. Most metals' empty p shells aren't projected on, so their neighbours' counts and shares take in part of that weight.", "The remaining notes are on the crystal's structure and ground state.", "In our tests on ten oxides and oxychlorides of divalent Cu, the gap in r²SCAN with a U missed measured ones by 0.4 eV on average, and was from 1.0 too narrow to 0.4 too wide.", "r²SCAN+U can choose the wrong magnetic order, or give one to a crystal that really has none.", "Where Cu is beyond divalent, the gap and the moments can be false: r²SCAN with a U gave both to LaCuO₃, whose films are paramagnetic metals (Wang et al., arXiv:2504.07369, 2025)."], "caution": "The crystal's structure or ground state is in some doubt; see the notes after the results.", "structure": {"cell": {"a": 5.954, "c": 7.646}, "sites": [["Cu", "4c", 0.2478, 0.2478, 0.375], ["Co", "4a", 0, 0.2451, 0], ["Cr", "4b", 0.5, 0.2431, 0], ["O", "8d", 0.0344, 0.2429, 0.751], ["O", "8d", 0.2444, 0.4581, 0.0058]], "relaxed_in": "r²SCAN+U (U = 3 eV on Cu, 2.3 eV on Co and 1 eV on Cr)", "starting_structure": "a calculated one from the Open Quantum Materials Database"}, "values": {"filled_shells": {"Cu 3d": {"electrons_per_atom": 9.2, "centre_eV": -3.82, "lower_mark_eV": -6.0, "upper_mark_eV": -1.8}, "Co 3d": {"electrons_per_atom": 7.2, "centre_eV": -2.61, "lower_mark_eV": -5.7, "upper_mark_eV": -1.1}, "Cr 3d": {"electrons_per_atom": 4.1, "centre_eV": -2.33, "lower_mark_eV": -5.9, "upper_mark_eV": -0.3}, "O 2p": {"electrons_per_atom": 5.0, "centre_eV": -4.03, "lower_mark_eV": -6.4, "upper_mark_eV": -1.3}}, "shares_within_0.3_eV_of_the_valence_band_top_percent": {"Cr 3d": 51, "O 2p": 34, "Cu 3d": 6, "Co 3d": 5, "the rest": 4}, "shares_within_0.3_eV_of_the_conduction_band_bottom_percent": {"Cu 3d": 63, "O 2p": 19, "Co 3d": 7, "Cr 3d": 5, "the rest": 5}, "shares_of_the_highest_filled_state_percent": {"Cr 3d": 54, "O 2p": 37, "Cu 3d": 5, "Co 3d": 1, "the rest": 3}, "shares_of_the_lowest_empty_state_percent": {"Cu 3d": 62, "Co 3d": 13, "O 2p": 10, "Cr 3d": 7, "the rest": 7}, "other_spins_edge_below_the_valence_band_top_eV": 0.72, "other_spins_edge_above_the_conduction_band_bottom_eV": 1.66, "top_and_bottom_have_opposite_spins": false}, "ground_state": {"method": "r²SCAN+U", "program": "our DFT code", "energy_above_hull_meV_per_atom": 31, "magnetic_order": "ferrimagnetic"}, "notes_on_the_results": {"notes": ["The remaining notes are on the crystal's structure and ground state.", "The electrons with a U may settle in several states, and this is the lowest that a search found in this cell."]}, "run_times": {"this_property": ["Our DFT code, r²SCAN+U single point with density of states (28 atoms, 100 k-points, 800-point k-mesh for the density of states, spin-polarised): 5.1 min on 16 vCPUs (AMD EPYC)."]}}